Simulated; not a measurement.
{"formula": "Li(N2H4)(BH4)", "space_group": "Cc", "property": "band gap under pressure", "method": {"name": "r²SCAN+rVV10, from cells of slightly less and more volume with the shape and atoms relaxed, at 0 K", "program": "dft", "known_error": "In our tests of r²SCAN on nine mostly stiff crystals without moments, the gap's dE/d ln V was on average 1.0 eV from the measured one and its dE/dP 7 meV per GPa, though a soft crystal's error per GPa can be many times that."}, "notes": ["Its molecules, chains or layers are only weakly bound to one another, so the modulus, and any slope per GPa, is rough.", "The remaining notes are on the crystal's structure and ground state.", "The gap in r²SCAN+rVV10 is typically 20 to 30% too narrow, by our tests."], "caution": "Some of these results are doubtful; see the notes after them.", "structure": {"cell": {"a": 11.78, "b": 6.549, "c": 9.898, "beta": 103.78}, "sites": [["Li", "4a", 0, 0.1143, 0], ["Li", "4a", 0.2526, 0.3429, 0.969], ["B", "4a", 0.0538, 0.3127, 0.8157], ["B", "4a", 0.3084, 0.3093, 0.5237], ["N", "4a", 0.1289, 0.1752, 0.1734], ["N", "4a", 0.2434, 0.176, 0.1436], ["N", "4a", 0.3874, 0.2364, 0.8869], ["N", "4a", 0.5002, 0.3013, 0.9694], ["H", "4a", 0.006, 0.2517, 0.5677], ["H", "4a", -0.0112, 0.164, 0.8014], ["H", "4a", 0.0652, 0.2732, 0.4373], ["H", "4a", 0.0697, 0.3811, 0.9339], ["H", "4a", 0.1134, 0.3209, 0.2005], ["H", "4a", 0.1299, 0.0861, 0.2583], ["H", "4a", 0.1463, 0.2599, 0.7907], ["H", "4a", 0.2587, 0.373, 0.4083], ["H", "4a", 0.2597, 0.0293, 0.1189], ["H", "4a", 0.2371, 0.2524, 0.5861], ["H", "4a", 0.3056, 0.2128, 0.231], ["H", "4a", 0.3763, 0.3039, 0.7919], ["H", "4a", 0.3657, 0.4474, 0.5914], ["H", "4a", 0.374, 0.1706, 0.5101], ["H", "4a", 0.3902, 0.0832, 0.8691], ["H", "4a", 0.5079, 0.0555, 0.2335]], "relaxed_in": "r²SCAN+rVV10", "starting_structure": "a measured one from the Crystallography Open Database"}, "values": {"gap_slope_with_pressure_meV_per_GPa": null, "gap_slope_with_log_volume_eV": null, "least_direct_gap_slope_with_log_volume_eV": -0.58, "hydrostatic_bulk_modulus_GPa": 16.8}, "ground_state": {"method": "r²SCAN+rVV10", "program": "dft", "energy_above_hull_meV_per_atom": 166, "band_gap_eV": 6.42, "magnetic_order": "none"}, "notes_on_the_results": {"notes": ["With 2% less and more volume (steps of 0.02 in ln V), and the shape and atoms relaxed, the pressure changes by +0.36 and −0.31 GPa, which is a bulk modulus of 16.8 GPa. Each 1% of volume changes a by 0.27%, b by 0.33% and c by 0.42%, and the angles too.", "The r²SCAN+rVV10 gap changes by +42 meV when squeezed and by −53 meV when stretched. Those make no single slope, as the bottom of the conduction bands moves to another k-point when squeezed. The squeezed side alone gives a dE/d ln V of −2.11 eV and the stretched side −2.64, and neither counts as a result.", "The least direct gap changes by +12 meV when squeezed and by −11 meV when stretched, so its dE/d ln V is −0.58 eV and its dE/dP is 34.3 meV per GPa.", "A slope of under 1 eV in the volume is within the method's error, so even its sign is unsure.", "The remaining notes are on the crystal's structure and ground state.", "The crystal's relaxation moved far from the starting structure.", "Its volume ends 10% smaller than in the measured structure from which it began. The calculation leaves out thermal and zero-point expansion."]}, "run_times": {"this_property": ["r²SCAN+rVV10 relaxation in a fixed cell, 9 runs (48 atoms, 120 k-points): from 35 s (1 step) to 1.8 min (7 steps) on 16 vCPUs, summing to 8.4 min.", "r²SCAN+rVV10 single point with band energies, 3 runs (48 atoms, 30 k-points, bands at 42 k-points): 14 to 31 s each on 16 vCPUs (Intel Xeon), summing to 67 s.", "Together these used 2.5 vCPU-hours."]}}